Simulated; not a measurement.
{"formula": "NaMoO(P2O7)", "space_group": "P2_12_12_1", "property": "orbital make-up of the electronic states", "method": {"name": "r²SCAN+U (U = 2.7 eV on Mo), with Löwdin's projections of the states", "program": "our DFT code", "known_error": "In our tests on eleven compounds of Cr to Ni, VASP's U, which acts on other orbitals than our DFT code's, gave the d states 1 to 9 points more of the valence edge, in one made the lowest empty state another band's, and moved the d states' centre up by up to 0.4 eV and the anion's p down by up to 0.6 in the five where those were compared, while another choice of orbitals often changes a share by 10 to 60% of itself."}, "notes": ["Our DFT code projects the states on free atoms' orbitals, made orthogonal by Löwdin's method, and our own script averages over energy, so counts and shares are approximate.", "A shell's centre is the mean energy of the middle 80% of its filled states, over all its element's atoms, and its marks are the means around their 10% and 90% points. Its count includes its share of the bonds, so a formally empty shell has one too.", "What a shell has below the lowest energy that is counted, as in the 2s bands of N, O and F, is left out, so its count can be short.", "Energies are from the valence-band top, and states are counted down to −12 eV. A shell may have gaps between its marks, so its centre is a mean and needn't be a level. Weight in a distant band can pull a mark far out, and the centre too.", "The U lowers the filled states of the shell that it acts on and raises the empty ones, so these figures depend on its size.", "The shares of the highest filled and the lowest empty state are means over any states that are degenerate with them. Those within 0.3 eV can differ, since a flatter band nearby can outweigh that state.", "The rest of the states lies in shells that aren't named, such as most elements' outer s, or in no orbital, as between the atoms. Most metals' empty p shells aren't projected on, so their neighbours' counts and shares take in part of that weight.", "The remaining notes are on the crystal's structure and ground state.", "The gap in r²SCAN+U may be too narrow, but a U on Mo or W can also open a gap in a crystal that is really a metal.", "r²SCAN+U can choose the wrong magnetic order, or give one to a crystal that really has none.", "A U can give moments to a compound with one d electron that really has none, as it does the metal SrVO₃, and VO₂, whose ions really pair."], "caution": "The crystal's structure or ground state is in some doubt; see the notes after the results.", "structure": {"cell": {"a": 5.195, "b": 10.506, "c": 11.381}, "sites": [["Na", "4a", 0.2111, 0.1852, 0.3795], ["Mo", "4a", 0.2726, 0.4148, 0.1419], ["P", "4a", 0.2599, 0.1366, 0.681], ["P", "4a", 0.2956, 0.0904, 0.0412], ["O", "4a", -0.0976, 0.5469, 0.5493], ["O", "4a", 0.0137, 0.6659, 0.7742], ["O", "4a", -0.0612, 0.9574, 0.5034], ["O", "4a", 0.0435, 0.8407, 0.2786], ["O", "4a", 0.1756, 0.7969, 0.07], ["O", "4a", 0.2134, 0.7709, 0.5694], ["O", "4a", 0.2646, 0.9828, 0.6618], ["O", "4a", 0.2454, 0.5581, 0.2044]], "relaxed_in": "r²SCAN+U (U = 2.7 eV on Mo)", "starting_structure": "a calculated one from the Materials Project"}, "values": {"filled_shells": {"Mo 4d": {"electrons_per_atom": 3.5, "centre_eV": -4.37, "lower_mark_eV": -7.5, "upper_mark_eV": -0.5}, "P 3p": {"electrons_per_atom": 1.1, "centre_eV": -6.11, "lower_mark_eV": -9.3, "upper_mark_eV": -2.9}, "O 2p": {"electrons_per_atom": 5.0, "centre_eV": -3.7, "lower_mark_eV": -7.4, "upper_mark_eV": -1.5}}, "shares_within_0.3_eV_of_the_valence_band_top_percent": {"O 2p": 49, "Mo 4d": 46, "P 3p": 1, "the rest": 3}, "shares_within_0.3_eV_of_the_conduction_band_bottom_percent": {"Mo 4d": 59, "O 2p": 34, "P 3p": 2, "the rest": 5}, "shares_of_the_highest_filled_state_percent": {"O 2p": 52, "Mo 4d": 44, "P 3p": 1, "the rest": 3}, "shares_of_the_lowest_empty_state_percent": {"Mo 4d": 60, "O 2p": 33, "P 3p": 2, "the rest": 6}}, "ground_state": {"method": "r²SCAN+U", "program": "our DFT code", "energy_above_hull_meV_per_atom": 4, "magnetic_order": "antiferromagnetic"}, "notes_on_the_results": {"notes": ["The remaining notes are on the crystal's structure and ground state.", "The crystal's relaxation moved far from the starting structure.", "The electrons with a U may settle in several states, and this is the lowest that a search found in this cell."]}, "run_times": {"this_property": ["Our DFT code, r²SCAN+U single point with density of states (96 atoms, 3×3×3 k-mesh, 180-point k-mesh for the density of states, spin-polarised): 40 min on 16 vCPUs (AMD EPYC)."]}}